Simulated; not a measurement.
{"formula": "Rb3Na2Cl3F2", "space_group": "I4/mmm", "property": "spin–orbit splittings at the band edges", "method": {"name": "r²SCAN with spin–orbit coupling", "program": "dft", "known_error": "In our tests on 11 semiconductors with no atom heavier than tellurium, r²SCAN's split-off energies were typically 5% under the measured ones (in Carrier and Wei, arXiv:cond-mat/0403409), while its gaps are usually too narrow, and its spin splittings have had only one test against measurement (Sakano et al., arXiv:1205.3005)."}, "notes": ["The bands, and so the gap, were made self-consistent with spin–orbit coupling, with no atom moved.", "The crystal has an inversion, which with time reversal keeps every level twofold, so no band's spins are split.", "Coordinates of k are in the reciprocal axes of the conventional cell.", "The remaining notes are on the crystal's structure and ground state.", "The gap of a halide in r²SCAN+rVV10 is typically 25 to 35% too narrow, by our tests."], "values": {"r²SCAN_gap_without_the_coupling_eV": 5.52, "r²SCAN_gap_with_the_coupling_eV": 5.47, "valence_top_at": "zone-boundary point k = (0, 0, 1)", "conduction_bottom_at": "Γ", "valence_spin_splitting_meV": 0, "valence_spin_splitting_coefficient_α_eV_Å": 0, "conduction_spin_splitting_meV": 0, "conduction_spin_splitting_coefficient_α_eV_Å": 0}, "structure": {"cell": {"a": 4.493, "c": 25.388}, "sites": [["Rb", "2a", 0, 0, 0], ["Rb", "4e", 0, 0, 0.3659], ["Na", "4e", 0, 0, 0.2316], ["Cl", "2b", 0, 0, 0.5], ["Cl", "4e", 0, 0, 0.1259], ["F", "4d", 0, 0.5, 0.25]], "relaxed_in": "r²SCAN+rVV10", "starting_structure": "a calculated one from the Alexandria database"}, "ground_state": {"method": "r²SCAN+rVV10", "program": "dft", "energy_above_hull_meV_per_atom": 84, "magnetic_order": "none"}, "notes_on_the_results": {"notes": ["Without the coupling, neither edge is a threefold level that lies clear of the other bands, so no split-off energy is given."]}, "run_times": {"this_property": ["r²SCAN single point, 2 runs (10 atoms): 5 s (49 k-points) and 7 s (144 k-points) on 4 vCPUs (Intel Xeon).", "r²SCAN single point with band energies, 2 runs (10 atoms, 49 k-points): 6 s (bands at 12 k-points) and 11 s (bands at 49 k-points) on 4 vCPUs (Intel Xeon).", "r²SCAN+SOC single point with band energies (10 atoms, 49 k-points, with a search for the band edges over many further k-points): 11 s on 16 vCPUs (Intel Xeon).", "Together these used 4.9 vCPU-minutes."]}}